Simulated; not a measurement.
{"formula": "C6H16N6O10Zn", "space_group": "C2/c", "property": "band gap", "method": {"name": "HSE06, without phonons or spin–orbit coupling, but for the values that name the coupling", "program": "dft", "known_error": "In our tests on crystals of molecules or rare-gas atoms, HSE06's gap was 2 to 4.6 eV narrower than our G₀W₀'s and 3.8 narrower than one measured band gap, though 0.3 above one edge of absorption."}, "notes": ["Coordinates of k are in the reciprocal axes of the conventional cell."], "values": {"band_gap_eV": 5.17, "gap_type": "indirect, but nearly direct", "valence_top_at": "zone-boundary point k = (1, 0, 0)", "conduction_bottom_at": "Γ", "least_direct_gap_eV": 5.2, "least_direct_gap_at": "Γ", "band_gap_with_spin_orbit_eV": 5.17}, "structure": {"cell": {"a": 13.465, "b": 10.058, "c": 11.156, "beta": 114.43}, "sites": [["Zn", "4e", 0, 0.1664, 0.25], ["C", "8f", 0.1208, 0.1344, 0.5264], ["C", "8f", 0.1232, 0.3259, 0.8979], ["C", "8f", 0.1257, 0.2853, 0.4979], ["O", "8f", 0.0792, 0.3194, 0.3789], ["O", "8f", 0.0797, 0.0599, 0.4267], ["O", "8f", 0.1332, 0.152, 0.1987], ["O", "8f", 0.1573, 0.0983, 0.6436], ["O", "8f", 0.1744, 0.363, 0.5913], ["N", "8f", 0.1013, 0.3586, 1.0009], ["N", "8f", 0.1313, 0.1993, 0.8695], ["N", "8f", 0.1359, 0.4214, 0.8233], ["H", "8f", 0.1138, 0.2877, 0.071], ["H", "8f", 0.1186, 0.4539, 0.0335], ["H", "8f", 0.1154, 0.1233, 0.919], ["H", "8f", 0.1197, 0.4827, 0.3389], ["H", "8f", 0.1392, 0.0595, 0.1694], ["H", "8f", 0.1417, 0.1753, 0.7867], ["H", "8f", 0.1426, 0.3971, 0.7387], ["H", "8f", 0.2024, 0.1654, 0.2762]], "relaxed_in": "r²SCAN+rVV10", "starting_structure": "a calculated one from the Materials Project"}, "ground_state": {"method": "r²SCAN+rVV10", "program": "dft", "energy_above_hull_meV_per_atom": 47, "band_gap_eV": 3.84, "magnetic_order": "none"}, "notes_on_the_results": {"notes": ["Spin–orbit coupling doesn't change the gap in r²SCAN on this structure, and so is taken not to change HSE06's."]}, "run_times": {"this_property": ["HSE06 single point with band energies (78 atoms, 9 k-points, bands at 5 k-points): 49 s on 16 vCPUs (Intel Xeon).", "r²SCAN single point, 2 runs (78 atoms): 21 s (16 k-points) and 33 s (60 k-points) on 16 vCPUs (Intel Xeon).", "r²SCAN single point with band energies, 2 runs (78 atoms, 16 k-points): 14 s (bands at 6 k-points) and 29 s (bands at 59 k-points) on 16 vCPUs (Intel Xeon).", "r²SCAN+SOC single point with band energies (78 atoms, 16 k-points, with a search for the band edges over many further k-points): 50 s on 16 vCPUs (Intel Xeon).", "Together these used 52 vCPU-minutes.", "Of these, the runs added for a study of the band edges with spin–orbit coupling (methods run: r²SCAN, r²SCAN+SOC) used 39 vCPU-minutes.", "A calculation may also rest on runs that weren't added for it."]}}